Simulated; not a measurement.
{"formula": "Sc6InSi2", "space_group": "Immm", "property": "magnetic ground state among collinear orders", "method": {"name": "r²SCAN", "program": "dft", "known_error": "On metals with no moment on V to Ni or in an f shell in our tests, it told rightly whether a magnet has a net moment or is an antiferromagnet in 4 of 7, gave moments to 7 of 18 that have no magnetic order, and made weak magnets' moments several times too large. Its competing phases and elements may have used any of our builds. Put on one zero, their energies agreed within 0.13 meV per atom in nine of ten, but about one magnetic run in fifty ended in another state."}, "notes": ["The moments are spins alone, and a site's is that within a sphere whose radius is about 0.4 of its atom's shortest bond.", "A label such as Sc1 counts that element's sites, in the structure's order.", "The polarisation is averaged over about 0.1 eV."], "caution": "Some of these results are doubtful; see the notes after them.", "structure": {"cell": {"a": 8.834, "b": 8.815, "c": 9.864}, "sites": [["Sc", "8l", 0, 0.2976, 0.3213], ["Sc", "8m", 0.2058, 0, 0.2447], ["Sc", "8n", 0.1899, 0.2822, 0], ["In", "2a", 0, 0, 0], ["In", "2c", 0.5, 0.5, 0], ["Si", "4e", 0.3538, 0, 0], ["Si", "4j", 0.5, 0, 0.3791]], "relaxed_in": "r²SCAN", "starting_structure": "a calculated one from the Alexandria database"}, "values": {"magnetic_order": "ferromagnetic", "kind_of_order_is_decided_in_this_method": false, "net_moment_μB_per_formula_unit": 2.2, "magnetisation_T": 0.13, "site_moments_μB": {"Sc1": 0.13, "Sc2": 0.24, "Sc3": 0.23, "In1": -0.04, "In2": -0.07}, "spin_polarisation_at_fermi_level_percent": 50, "list_of_orders": [{"order": "parallel spins", "energy_meV_per_magnetic_atom": 0}, {"order": "spins opposed in all of the Sc2–Sc3 pairs at 3.47 Å", "energy_meV_per_magnetic_atom": 0.2}, {"order": "spins opposed in half of the Sc2–Sc3 pairs at 3.47 Å", "energy_meV_per_magnetic_atom": 0.8}, {"order": "no moments", "energy_meV_per_magnetic_atom": 7.9}]}, "ground_state": {"method": "r²SCAN", "program": "dft", "energy_above_hull_meV_per_atom": 40}, "notes_on_the_results": {"notes": ["By their coarse meshes of k-points, the list's energies can be several meV off.", "The magnetic order is undecided, since the lowest states are too close to rank with confidence. One of them has opposed spins and no net moment, and the values are for another. DFT often gives a metal weak moments that the real one lacks, so this one's may not be real.", "No state is clearly lower than this one, of those found from 50 collinear starts. The list's distances and energies, per Sc, are from rougher runs with fewer k-points, on the structure relaxed from parallel spins. With the two compared states relaxed and with the full k-points, the best other state lies 0.2 meV per Sc lower. That is so slight that parallel spins are shown by convention."]}}